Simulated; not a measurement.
{"formula": "Li3SbO4", "space_group": "P2/c", "property": "point defect", "of": {"defect": "N on O's site", "site": ["O", "4g", 0.2762, 0.3977, 0.5061]}, "method": {"name": "HSE06 supercell at one k-point, with the atoms held where r²SCAN left them after a search in PBEsol, and corrected for its size", "program": "VASP 6.6.1, with our DFT code for the band gap and the permittivities, and pydefect 0.10.1 for the correction"}, "notes": ["Charges from +1 to −1 were calculated, in a supercell of 96 atoms whose images lie 9.9 Å apart. There, at one mean-value k-point, away from Γ, VASP relaxed eleven defect structures with PBEsol, and then, with r²SCAN, the best at each charge that the defect held. A relaxation stops, often at its first step in the second functional, once it is predicted to gain under 4 meV more in the first or 8 meV in the second, and that gain is counted. One that runs out of steps may have up to 50 meV left. The size correction (after Kumagai and Oba) uses a static permittivity of 11.6 to 14.1 by axis. Of two sites it is on the one that is lowest at a charge of −1, by 0.99 eV in PBEsol. Its other charges were started only there, and on another site its levels may differ.", "VASP then ran HSE06 on three of the defect's structures and on the perfect cell, with the atoms held. Those are the states that were stable in r²SCAN or might become so, and the hybrid hasn't tested any other charge. The valence-band top is the perfect cell's highest level, moved by r²SCAN's step from its k-point to the true top, and the gap of 5.1 eV is HSE06's by our DFT code. These values leave out spin–orbit coupling, which hardly changes the ground state's gap.", "Each charge's spin was chosen at a k-point that splits degenerate levels, and in PBEsol unless another came close there, so a higher one may be the true one. Only the nearest neighbours are listed, so longer bonds may be left out.", "The remaining notes are on the crystal's structure and ground state.", "The gap in r²SCAN is typically 20 to 30% too narrow, by our tests."], "caution": "Some of these results are doubtful; see the notes after them.", "structure": {"cell": {"a": 5.113, "b": 6.079, "c": 5.113, "beta": 108.54}, "sites": [["Li", "2e", 0, 0.0709, 0.25], ["Li", "2e", 0, 0.6469, 0.25], ["Li", "2f", 0.5, 0.8891, 0.25], ["Sb", "2f", 0.5, 0.3555, 0.25], ["O", "4g", 0.255, 0.1386, 0.0227], ["O", "4g", 0.2762, 0.3977, 0.5061]], "relaxed_in": "r²SCAN", "starting_structure": "a measured one from the Crystallography Open Database"}, "values": {"host_band_gap_eV": 5.15, "stable_charges": [1, 0, -1], "transition_levels": [{"charges": "+1/0", "above_valence_band_eV": 0.98, "below_conduction_band_eV": 4.17}, {"charges": "0/-1", "above_valence_band_eV": 2.22, "below_conduction_band_eV": 2.92}]}, "ground_state": {"method": "r²SCAN", "program": "our DFT code", "energy_above_hull_meV_per_atom": 0, "magnetic_order": "none"}, "notes_on_the_results": {"notes": ["As the Fermi level rises through the gap, the defect's charge goes from +1 to 0, then −1. (+1/0) lies 0.98 eV above the valence-band top and 4.17 eV below the conduction-band bottom. (0/−1) lies 2.22 eV above the valence-band top and 2.92 eV below the conduction-band bottom.", "Counting from the valence-band top, the study from r²SCAN's energies, in the same gap, has (+1/0) at 1.11 eV; (0/−1) at 2.30 eV.", "At a charge of −1, it has 2 Sb at 1.99 to 2.01 Å and 4 Li at 2.08 to 2.37 Å, where O had 2 Sb at 2.01 to 2.05 Å and 4 Li at 2.18 to 2.55 Å. At a charge of 0, with one unpaired electron and 76% of the atoms' spin on one N, it has 2 Sb at 2.09 Å and 4 Li at 2.15 to 2.45 Å, where O had 2 Sb at 2.01 to 2.05 Å and 4 Li at 2.18 to 2.55 Å. At a charge of +1, with two unpaired electrons and 68% of the atoms' spin on one N, it has 2 Sb at 2.13 to 2.18 Å, 4 Li at 2.28 to 2.57 Å and 1 O at 2.58 Å, where O had 2 Sb at 2.01 to 2.05 Å, 4 Li at 2.18 to 2.55 Å and 1 O at 2.62 Å.", "HSE06 often makes so wide a gap too narrow, by a few tenths of an eV or, in the widest, by over 2 eV, so levels may lie further from one edge or both than is given, and one just inside the true gap may be missed."], "on_the_method": {"known_error": "Only two deep acceptors' levels were checked, which were 0.06 and 0.13 eV deeper than measured."}}, "run_times": {"this_property": ["Our DFT code, r²SCAN single point (16 atoms, 60 k-points): 8 s on 4 vCPUs (Intel Xeon 6975P-C).", "Our DFT code, HSE06 single point with band energies (16 atoms, 45 k-points, bands at 2 k-points): 59 s on 16 vCPUs (Intel Xeon).", "Our DFT code, r²SCAN single point with band energies (16 atoms, 126 k-points, bands at 4 k-points): 13 s on 4 vCPUs (Intel Xeon 6975P-C).", "Our DFT code, r²SCAN DFPT Γ-point phonons, permittivity and Born charges with their ground state (16 atoms, 60 k-points, further k-points of its own for the field's response): 26 s on 16 vCPUs (AMD EPYC).", "pydefect, finite-size charge corrections, 12 runs: 2 to 3 s each on 4 vCPUs (AMD EPYC), summing to 31 s.", "Its runs, timed or not, include those on the perfect crystal, and the semilocal search for the defect's structures."]}}